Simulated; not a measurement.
{"title": "A matched pair for the selective deposition of W: WF₆, with BuSH as the inhibitor, on W(110) and on SiO₂", "precursor": "WF₆ [tungsten hexafluoride]", "inhibitor": "BuSH [butanethiol]", "co-reactant": "H₂ [hydrogen]", "series": ["Selective deposition: each precursor, after BuSH [butanethiol], on two surfaces. The first is bare W(110), and the second is amorphous SiO₂ with 4.1 OH per nm²", "Selective deposition: WF₆ [tungsten hexafluoride], after each inhibitor, on two surfaces. The first is bare W(110), and the second is amorphous SiO₂ with 4.1 OH per nm²"], "method": "Plane-wave PAW DFT, on periodic slabs. Learned potentials quenched any glass and proposed the poses and paths, and r²SCAN+rVV10 refined the lowest, so it gives the structures, bond lengths and charges. The other functionals' energies are single points on those structures, with hybrids only where the slab has a gap. A lower pose or path may exist, and only a few sorts of first reaction were searched. On a layer those were up to three sorts at what is left of the surface, and one attack on the inhibitor.", "known_errors": "Such calculations failed our test of whether they predict a measured selectivity. A kinetic rule, which we fixed beforehand, turned their energies into a call of growth on one surface, on the other, or with no selectivity. It was right for 22 of 50 published cases (44%), where always saying “no selectivity” is right for 25. Of the 25 selective cases it got 6 and had 3 backwards, and it called 9 of the other 25 selective. Where all the functionals agreed it was right for 19 of 38. On 24 further cases it got 11, as does that same guess. This tests the slabs, the energies and that rule together, and says nothing of any one energy's accuracy. The simpler comparisons of rates that are given here weren't tested themselves, and neither they nor the methods' agreement should be read as a forecast of whether or where a film grows. Each surface is one small, ideal patch, which is taken to stay as it is. A rate is that of the most reactive site that was found, however scarce, so a face with few such sites can seem as reactive as one with many. Steps, grain boundaries, dirt, later reactions, the precursor's decomposition in the gas and the growth of nuclei are left out, so a ratio of first steps' rates isn't a film's selectivity. This method's transition states missed our check against measurements: r²SCAN+rVV10 put 18 of 19, mostly of small molecules on silicon and metals, lower against the gas than experiments do, and was off by 0.38 eV on average (76% of their mean size, or 3.7 decades in a rate at 250 °C), and rev-vdW-DF2 by 0.30 eV (59%). A second check judged r²SCAN+rVV10's mean errors by pass marks that we fixed beforehand. Its measurements are mostly of small molecules, and its desorptions mostly of weakly bound ones, near 200 K. The 55 free-energy barriers to desorption from metals were 22% off, mostly too high, which passes, but is no better than guessing one value for all (rev-vdW-DF2 was 30% off, mostly too low, and misses). Without Au and Ag r²SCAN+rVV10's error is 32%, which would miss. The 31 on bare oxides and graphite were 18% off, which passes (rev-vdW-DF2 was 29% off, and misses). The 20 prefactors of desorption were 1.5 decades off, mostly too high, which only just passes, but is no better than guessing one value for all. The 16 free-energy barriers to a first reaction on metals were 26% off, mostly too low, which misses (rev-vdW-DF2 was 26% off, mostly too low, and misses). The 14 free-energy barriers to a layer's decomposition on metals were 51% off, mostly too high, which misses, and is no better than guessing one value for all (rev-vdW-DF2 was 50% off, and misses). The worst was four times too high, in a perfect layer that left its fragments no free site, and 3 more layers gave no value. The 10 chances that a precursor reacts at a collision were 4.2 decades off, too high in 8, which misses, and is no better than guessing one value for all (rev-vdW-DF2 was 4.0 decades off, too high in 8, and misses). About half of those references are our estimates from the dose that saturates a face, whereas the calculation is for its best site. The 12 chances that H₂ or CH₄ reacts at a collision with a metal were 1.6 decades off, too high in 12, which passes (rev-vdW-DF2 was 1.0 decades off, too high in 10, and passes). The 43 full layers' densities were 27% off, which misses. On metals the outcome was right for 42 of 43 molecules that react on heating, and 18 of 27 that leave whole, which misses. Another 5 of its slowest cases hadn't ended. No rate was checked for a precursor of Mo, Ru or Hf, on a native oxide, or for any precursor on a layer. The SiO₂ slab isn't in its lowest form. The values here count from the slab as it was prepared, unless they say otherwise.", "definitions": "Energies are electronic ones, in eV, with no zero-point term. A binding energy, a top and a reaction energy count from the surface and the molecule apart, and are negative where they lie lower. A reaction's top is its highest saddle, or what stands in for one, and its products may lie higher still. Its barrier is that top above the whole molecule's bound state, as it's given. No barrier was searched between that state and the gas or a path's start, so the desorption barrier is taken as the binding's size. A reaction's values are those of the site where its path was followed, and its product may lie lower at another. A table of the fastest reaction's rates takes each method's own fastest at each temperature. But on a layer each reaction's way in from the gas was followed too, and gives the top where it's the harder step. A layer's loss counts from the intact layer, with any co-reactant apart. It's that of one of the better-held molecules, so a weaker one may go sooner, and the last ones later. A method that has no value for it is given r²SCAN+rVV10's in the fates. Those and the uptakes are a freshly dosed layer's, before any co-reactant. A star marks what is bound to the surface, and ·H a molecule or ligand that has taken up a hydrogen.", "rates": {"about": "Rates are by transition-state theory, from each named method's energies on r²SCAN+rVV10's structures, with a value for each temperature. The spread is the range of the methods' logarithms. rev-vdW-DF2 and optB88-vdW are close kin, so their agreement shows little. Gases are ideal, with their translation, rigid rotation, symmetry number and spin. Calculated vibrations are r²SCAN+rVV10's harmonic ones, of the whole molecule and of the surface's light atoms that it engages. A small imaginary one counts as real, and any under 50 cm⁻¹ is raised to that. Vibrations from the clean face are r²SCAN+rVV10's harmonic ones for the same sort of state without the inhibitor, so they leave out any entropy that crowding takes. Estimated vibrations come from a rule of ours, which turns a gas's rigid motions into soft vibrations and is fitted to calculated ones, so their prefactors are only typical ones. On 919 calculated states, most of them outside that fit, it misses the free energy's thermal part by 12% on average (about 13-fold in a rate at 280 °C), and by far more with bulky ligands, so it's shifted to match a like calculated state where there is one. Every site is taken to cover 0.2 nm², to match the calculated one, to ignore its neighbours and to trap each molecule that strikes it while it's empty. Desorption follows from that by detailed balance. “At once” marks a constant over kT/h, about 10¹³ s⁻¹, where this theory fails and no spread is given. A reaction's rate is how fast an unreacted site is converted for good, if that were its only reaction. A product can fall back until its by-product leaves, or until a further step uses it up, which is assumed to take a second. Only the time that a site spends unreacted is counted, so a rate can exceed that step's. A reaction with no barrier, whose product lies below the bound molecule, is taken straight from the gas, with no wait as that molecule, so its rate is an upper limit. A layer's group that leaves as a molecule counts as lost only once it's in the gas. An H atom that splits off an arriving molecule on a metal is assumed not to return. The rate includes the wait for a molecule, so it can't exceed the collisions, and methods that all reach that limit may still differ on the barrier. Tunnelling, other conformers and a weakly bound molecule's free gliding are left out, so the spread isn't the whole error. These are single steps on an ideal face, and not rates of growth.", "celsius": [250, 400, 550], "pressures_Pa": {"precursor": 10, "inhibitor": 100, "co-reactant": 100}}, "surfaces": {"W(110)": {"is": "bare W(110)", "work_function_eV": {"r²SCAN+rVV10": 4.99}}, "SiO₂": {"is": "amorphous SiO₂ with 4.1 OH per nm²", "note": "This is one patch of 1.5 nm² of one glass, whose sites differ from each other and from other patches'. It has strained small rings, and hollows about 5 Å deep.", "slab's_band_edges_from_the_vacuum_eV": {"r²SCAN+rVV10": {"highest_filled": -8.15, "lowest_empty": -1.93}, "HSE06-D3(BJ)": {"highest_filled": -9.09, "lowest_empty": -1.75}}}}, "precursor_on_the_clean_surfaces": {"W(110)": {"cell": "1.13 nm², 64 atoms before the gas, 3×3 k-points and 570 eV", "doubts": ["Some of these results are doubtful; see the notes after them."], "whole_molecule": {"held_by": "3 bonds between its F and the face's W and 3 bonds between its W and the face's W", "shortest_distances_Å": {"its F to the face's W": 2.09, "its W to the face's W": 2.84}, "its_most_stretched_bond": "W–F, by 12%", "bader_charge_of_the_bound_molecule_e": -1.28, "binding_energy_eV": {"r²SCAN+rVV10": -2.19, "rev-vdW-DF2": -1.66, "optB88-vdW": -1.75, "spread": "0.53 eV (24%)"}, "vibrations": "calculated", "desorption": {"log10_prefactor_per_second_at_400_C": 16.7, "log10_rate_constant_per_second": {"r²SCAN+rVV10": [-3.2, 1.3, 4.1], "rev-vdW-DF2": [2.0, 5.3, 7.4], "optB88-vdW": [1.1, 4.6, 6.8], "spread": [5.2, 4.0, 3.3]}}}, "fastest_reaction_by_r²SCAN+rVV10_at_400_C": {"equation": "WF₆ → WF₅* + F* (one of its paths)", "sort": "scission of its W–F bond", "lengths_at_its_top_Å": {"W–F, parting": 2.1}, "bader_charge_of_the_gas's_atoms_at_its_end_e": -2.07, "vibrations": "calculated", "log10_prefactor_per_second_at_400_C": 12.3}, "other_reactions": [{"equation": "WF₆ → WF₅* + F* (one of its paths)", "notes_on_the_results": {"doubts": ["At 400 °C its product mostly falls back."]}}], "notes_on_the_results": {"doubts": ["The search for poses also met a reacted state (WF₆ → WF₄* + F* + F*) at about -4.1 eV in r²SCAN+rVV10, below the bound molecule and every product on the surface that is given. No path to it is given, so the molecule may be held more firmly than these values and rates suggest."]}}, "SiO₂": {"cell": "1.45 nm², 101 atoms before the gas, 1×1 k-points and 570 eV", "whole_molecule": {"held_by": "1 hydrogen bond between its F and the face's H", "shortest_distances_Å": {"its F to the face's H": 2.2}, "bader_charge_of_the_bound_molecule_e": -0.03, "binding_energy_eV": {"r²SCAN+rVV10": -0.57, "rev-vdW-DF2": -0.43, "optB88-vdW": -0.65, "HSE06-D3(BJ)": -0.63, "ωB97M-V": -0.55, "spread": "0.22 eV (39%)"}, "vibrations": "calculated", "desorption": {"log10_prefactor_per_second_at_400_C": 15.4, "log10_rate_constant_per_second": {"r²SCAN+rVV10": [11.3, 12.2, 12.8], "rev-vdW-DF2": [12.6, "at once", "at once"], "optB88-vdW": [10.4, 11.6, 12.2], "HSE06-D3(BJ)": [10.6, 11.7, 12.4], "ωB97M-V": [11.5, 12.4, 12.9], "spread": [2.2, null, null]}}}, "fastest_reaction_by_r²SCAN+rVV10_at_400_C": {"equation": "O–H* + WF₆ → O–WF₅* + HF", "sort": "exchange of its F with the face's O–H", "lengths_at_its_top_Å": {"O–H, parting": 1.03, "H–F, forming": 1.39, "W–O, forming": 2.04}, "reaction_energy_with_the_by_product_in_the_gas_eV": {"r²SCAN+rVV10": 0.13, "rev-vdW-DF2": 0.19, "optB88-vdW": 0.09, "HSE06-D3(BJ)": 0.04, "ωB97M-V": 0.08, "spread": "0.15 eV (115%)"}, "the_same_with_the_product_settled_to_a_lower_form_which_the_rates_do_not_use_eV": {"r²SCAN+rVV10": 0.02, "rev-vdW-DF2": 0.12, "optB88-vdW": 0.0, "HSE06-D3(BJ)": -0.03, "ωB97M-V": -0.05, "spread": "0.17 eV"}, "desorption_barrier_of_the_by_product_eV": {"r²SCAN+rVV10": 0.49, "rev-vdW-DF2": 0.43, "optB88-vdW": 0.45, "HSE06-D3(BJ)": 0.42, "ωB97M-V": 0.4, "spread": "0.09 eV (18%)"}, "vibrations": "calculated", "log10_prefactor_per_second_at_400_C": 10.5}, "other_reactions": [{"equation": "WF₆ → WF₅* + F*, opening one of the face's Si–O bonds", "notes_on_the_results": {"doubts": ["At 400 °C its product mostly falls back."]}}]}}, "inhibitor_on_the_clean_surfaces": {"W(110)": {"cell": "1.13 nm², 64 atoms before the gas, 3×3 k-points and 510 eV", "whole_molecule": {"held_by": "2 bonds between its S and the face's W", "shortest_distances_Å": {"its S to the face's W": 2.42}, "bader_charge_of_the_bound_molecule_e": -0.22, "binding_energy_eV": {"r²SCAN+rVV10": -2.16, "rev-vdW-DF2": -1.87, "optB88-vdW": -1.83, "spread": "0.33 eV (15%)"}, "vibrations": "calculated", "desorption": {"log10_prefactor_per_second_at_400_C": 18.0, "log10_rate_constant_per_second": {"r²SCAN+rVV10": [-1.8, 2.7, 5.5], "rev-vdW-DF2": [1.1, 4.9, 7.3], "optB88-vdW": [1.5, 5.2, 7.5], "spread": [3.3, 2.5, 2.0]}}}, "fastest_reaction_by_r²SCAN+rVV10_at_400_C": {"equation": "BuSH → SBu* + H*, by S–H scission", "doubts": ["Some of these results are doubtful; see the notes after them."], "sort": "scission of its S–H bond", "bader_charge_of_the_gas's_atoms_at_its_end_e": -1.09, "vibrations": "calculated", "notes_on_the_results": {"doubts": ["No barrier was found on the path to its product, so its rate is an upper limit."]}}, "other_reactions": [{"equation": "BuSH → C₄H₉* + S* + H*, in which further bonds part too", "doubts": ["Some of these results are doubtful; see the notes after them."], "notes_on_the_results": {"doubts": ["Bonds other than its own changed too, and the energies include that.", "A path with a saddle 0.62 eV lower was passed over, for its poorer product or its other stages.", "Its reaction energy is that of a lower form of the product, to which no way was calculated."]}}]}, "SiO₂": {"cell": "1.45 nm², 101 atoms before the gas, 1×1 k-points and 540 eV", "whole_molecule": {"held_by": "2 hydrogen bonds between its S and the face's H", "shortest_distances_Å": {"its S to the face's H": 2.17}, "bader_charge_of_the_bound_molecule_e": 0.09, "binding_energy_eV": {"r²SCAN+rVV10": -0.94, "rev-vdW-DF2": -0.9, "optB88-vdW": -1.14, "HSE06-D3(BJ)": -1.03, "ωB97M-V": -0.94, "spread": "0.24 eV (26%)"}, "vibrations": "calculated", "desorption": {"log10_prefactor_per_second_at_400_C": 17.2, "log10_rate_constant_per_second": {"r²SCAN+rVV10": [9.5, 11.2, 12.3], "rev-vdW-DF2": [9.9, 11.6, 12.6], "optB88-vdW": [7.5, 9.7, 11.1], "HSE06-D3(BJ)": [8.6, 10.6, 11.8], "ωB97M-V": [9.5, 11.3, 12.3], "spread": [2.4, 1.9, 1.5]}}}, "fastest_reaction_by_r²SCAN+rVV10_at_400_C": {"equation": "OH* + BuSH → SBu* + H₂O", "sort": "condensation of its S–H with the face's O–H group", "lengths_at_its_top_Å": {"S–H, parting": 1.68, "Si–O, parting": 1.74, "H–O, forming": 1.16, "Si–S, forming": 2.47}, "desorption_barrier_of_the_by_product_eV": {"r²SCAN+rVV10": 0.2, "rev-vdW-DF2": 0.06, "optB88-vdW": 0.13, "HSE06-D3(BJ)": 0.06, "ωB97M-V": 0.17, "spread": "0.14 eV (70%)"}, "vibrations": "calculated", "log10_prefactor_per_second_at_400_C": 11.9}, "other_reactions": [{"equation": "BuSH → SBu* + H*, by S–H scission, opening one of the face's Si–O bonds", "notes_on_the_results": {"doubts": ["At 400 °C its product mostly falls back.", "A path with a saddle 0.12 eV lower was passed over, for its poorer product or its other stages."]}}]}}, "inhibitor_layers": {"W(110)": {"form": "a layer of C₄H₉S from BuSH, held by S–W bonds (BuSH → C₄H₉S* + ½ H₂)", "molecules_in_the_cell": 9, "molecules_per_nm2": 6.1, "height_Å": 8.1, "bonds_to_the_face": {"S–W": {"for_each_molecule": 2.9, "mean_Å": 2.48}}, "share_of_the_face_hidden_from_above": 0.99, "widest_opening_from_above_Å": 0.4, "widest_opening_with_one_missing_Å": 3.0, "energy_of_adding_the_first_eV": {"r²SCAN+rVV10": -2.84, "rev-vdW-DF2": -2.58, "optB88-vdW": -2.56, "spread": "0.28 eV (10%)"}, "loss_by_heat": {"equation": "C₄H₉S* → C₄H₉* + S*", "doubts": ["Some of these results are doubtful; see the notes after them."], "vibrations": "calculated and estimated", "notes_on_the_results": {"doubts": ["By r²SCAN+rVV10 at 400 °C its product mostly falls back, so its rate of crossing is an upper limit on its decomposing by this path.", "In C₄H₉S* → C₄H₉* + S* nothing was followed to the gas. Its products were reached by no joined path, and may still lie far above their lowest places. So the molecule may decompose nearly as fast as it crosses that top.", "Its reaction energy is that of a lower form of the product, to which no way was calculated.", "The layer is crowded, in that its weakest molecule gains 0.6 eV less than a lone one in r²SCAN+rVV10. Any one molecule's loss can relieve that, so a fast loss may only thin the layer."]}}, "loss_by_H₂": {"equation": "C₄H₉S* + H₂ → BuSH + H*", "doubts": ["Some of these results are doubtful; see the notes after them."], "note": "In r²SCAN+rVV10 its top is crossed far faster than this, and the rate is set by the escape of what leaves.", "reaction_energy_with_the_by_product_in_the_gas_eV": {"rev-vdW-DF2": 2.11, "optB88-vdW": 2.34}, "vibrations": "calculated", "notes_on_the_results": {"doubts": ["Another proposed path, which might be lower, came to nothing in DFT.", "A stretch of its way has no located saddle, and a higher one may lie there.", "This is of H₂'s binding. No bound state of the whole molecule was found.", "The layer is crowded, in that its weakest molecule gains 0.6 eV less than a lone one in r²SCAN+rVV10. Any one molecule's loss can relieve that, so a fast loss may only thin the layer."]}}}, "SiO₂": {"form": "a layer of C₄H₉S from BuSH, held by S–Si bonds, in place of some of the face's OH (BuSH + OH* → C₄H₉S* + H₂O)", "molecules_in_the_cell": 5, "molecules_per_nm2": 3.4, "height_Å": 3.5, "bonds_to_the_face": {"S–Si": {"for_each_molecule": 1.0, "mean_Å": 2.11}}, "share_of_the_face_hidden_from_above": 0.94, "widest_opening_from_above_Å": 1.6, "widest_opening_with_one_missing_Å": 2.4, "face's_protons_left_in_the_cell": {"O–H": 1}, "energy_of_adding_the_first_eV": {"r²SCAN+rVV10": 0.24, "rev-vdW-DF2": 0.19, "optB88-vdW": 0.06, "HSE06-D3(BJ)": 0.06, "ωB97M-V": 0.2, "spread": "0.18 eV (75%)"}, "notes_on_the_results": {"doubts": ["By r²SCAN+rVV10 this form wouldn't be taken up in 100 s at 100 Pa and then stay for a second, between 100 and 300 °C, so the layer may not form.", "At 200 °C, with the inhibitor at 100 Pa and what it gives off at 0.1 Pa, this layer's free energy is about 1.7 eV a cell above that of the clean face, by r²SCAN+rVV10 and a lone molecule's thermal terms. So it would fill only with more of the inhibitor, or less of that gas."]}}}, "precursor_on_a_full_layer": {"W(110)": {"note": "These take the layer as given, though r²SCAN+rVV10 doesn't show it to stay at 250 or 400 or 550 °C.", "doubts": ["Some of these results are doubtful; see the notes after them."], "not_searched": ["The clean face's reaction WF₆ → WF₅* + F* wasn't searched here."], "whole_molecule": {"held_by": "the charge that it has traded with the surface, with no bond or hydrogen bond, going by distances", "shortest_distances_Å": {"its F to an inhibitor's H": 2.41}, "height_of_its_W_above_the_undisturbed_layer's_highest_heavy_atom_Å": 3.0, "bader_charge_of_the_bound_molecule_e": -0.51, "binding_energy_eV": {"r²SCAN+rVV10": -0.91, "rev-vdW-DF2": -0.78, "optB88-vdW": -0.94, "spread": "0.16 eV (18%)"}, "vibrations": "estimated", "desorption": {"log10_prefactor_per_second_at_400_C": 15.5, "log10_rate_constant_per_second": {"r²SCAN+rVV10": [8.1, 9.7, 10.8], "rev-vdW-DF2": [9.3, 10.7, 11.6], "optB88-vdW": [7.8, 9.6, 10.6], "spread": [1.5, 1.1, 1.0]}}}, "notes_on_the_results": {"doubts": ["The bound precursor is partly or wholly an ion, with no bond to the face or the layer. Such ions repel, so this binding holds only for about one to a cell, and doesn't show that they would fill the sites. No hybrid checked that transfer of charge, which semilocal functionals tend to overstate."]}}, "SiO₂": "It wasn't calculated, since this layer isn't shown to stay at any of these temperatures, by any of the methods."}, "precursor_on_a_layer_with_one_molecule_missing": {"W(110)": {"note": "These take the layer as given, though r²SCAN+rVV10 doesn't show it to stay at 250 or 400 or 550 °C.", "doubts": ["Some of these results are doubtful; see the notes after them."], "not_searched": ["The clean face's reaction WF₆ → WF₅* + F* wasn't searched here."], "whole_molecule": {"held_by": "bonding of its F to the face's W and bonding of its W to the face's W", "shortest_distances_Å": {"its F to the face's W": 2.07, "its W to the face's W": 2.83}, "height_of_its_W_above_the_undisturbed_layer's_highest_heavy_atom_Å": -4.7, "bader_charge_of_the_bound_molecule_e": -1.88, "binding_energy_eV": {"r²SCAN+rVV10": -1.97, "rev-vdW-DF2": -1.42, "optB88-vdW": -1.75, "spread": "0.55 eV (28%)"}, "vibrations": "estimated", "desorption": {"log10_prefactor_per_second_at_400_C": 17.7, "log10_rate_constant_per_second": {"r²SCAN+rVV10": [-0.6, 3.5, 6.1], "rev-vdW-DF2": [4.6, 7.6, 9.4], "optB88-vdW": [1.5, 5.1, 7.4], "spread": [5.2, 4.1, 3.3]}}}, "notes_on_the_results": {"doubts": ["The search met a form of the layer that lies 0.20 eV below the one that it was given, and its energies count from that.", "The search moved inhibitors by up to 2.8 Å across the face, and the energies include that. No barrier to those moves was calculated, so the layer may block more than this shows."]}}, "SiO₂": "It wasn't calculated, since this layer isn't shown to stay at any of these temperatures, by any of the methods."}, "comparison": {"about": "These are calculated steps on ideal slabs, and no forecast of whether or where a film grows, even where the methods agree. A rule that we built on such steps called 22 of 50 published cases of selective deposition rightly (44%), where always saying “no selectivity” gets 25. What follows comes from the same states as the rates above. The precursor's uptake is how often an empty site gains it for at least a second. Where the bound molecule stays that long, every collision is assumed to count, less any that a calculated saddle before that state turns back. Otherwise it's the collisions times the chance of its likeliest reaction that leaves its central atom there. It has a range where a product can fall back or carry that atom off, or where the whole molecule, if it ignored its neighbours, would fill most sites but leaves within a second, as the further step that uses that state up takes a second or no time. Where r²SCAN+rVV10 has a by-product leave within that second, its calculated exit is the further step, and gives no range. By our own criterion the inhibitor stays where a lone molecule takes the layer's form within 100 s at 100 Pa, and then can't return to the gas within a second. A form that loses an H to a metal, or an acidic one to a bare metallic nitride's N or a metal's adsorbed O (whose hop to the metal is assumed), stays instead unless it's over 0.2 eV uphill in free energy, with that H adsorbed or gone as H₂ at 0.1 Pa, and always where we lack the H's energy. The layer is then taken to be complete, unless heat removes one of its molecules, or takes one over the top of a scission on a metal (other than a β hydrogen's), within a second, which may only thin it, and the precursor then has no rate. Nor has it where a form that wouldn't last crosses such a top, or loses one of two fragments other than H, sooner than it returns to the gas. Otherwise, where no form stays the surface is taken to be clean, though a few molecules may still break there, and where only another form does, whose layer wasn't calculated, the precursor has no rate. A layer is full by our own cut-off on what a further molecule gains, and a missing molecule's site is as it was before the inhibitor came. Further bonds, cross-links and reactions of a molecule's leftover ligands are left out, and only a few sorts of loss were searched. A form that has given off a by-product is assumed not to return, though on a hydroxylated oxide it might, by taking a neighbouring OH's proton.", "the_inhibitor's_fate": {"W(110)": {"r²SCAN+rVV10": ["thins or decomposes", "thins or decomposes", "thins or decomposes"], "rev-vdW-DF2": ["thins or decomposes", "thins or decomposes", "thins or decomposes"], "optB88-vdW": ["thins or decomposes", "thins or decomposes", "thins or decomposes"]}, "SiO₂": {"r²SCAN+rVV10": ["reacts too slowly to stay", "reacts too slowly to stay", "reacts too slowly to stay"], "rev-vdW-DF2": ["reacts too slowly to stay", "reacts too slowly to stay", "reacts too slowly to stay"], "optB88-vdW": ["reacts too slowly to stay", "reacts too slowly to stay", "reacts too slowly to stay"], "HSE06-D3(BJ)": ["reacts too slowly to stay", "reacts too slowly to stay", "reacts too slowly to stay"], "ωB97M-V": ["reacts too slowly to stay", "reacts too slowly to stay", "reacts too slowly to stay"]}}, "log10_of_the_precursor's_uptake_on_W(110)_over_that_on_SiO₂": {"without the inhibitor": {"r²SCAN+rVV10": [4.8, 4.9, 4.8], "rev-vdW-DF2": [7.2, 6.3], "optB88-vdW": [6.3, 6.0, 5.8]}}, "at_400_C": {"without the inhibitor": "By r²SCAN+rVV10, on W(110) the precursor is taken up by reacting (WF₆ → WF₅* + F* (one of its paths)), at about 10^4 s⁻¹. On SiO₂ the precursor is taken up by reacting (O–H* + WF₆ → O–WF₅* + HF), at about 10^-1 s⁻¹. Its calculated uptake is at least tenfold faster on W(110) by all 3 methods."}}, "run_times": {"about": "Measured hours of all the calculations that this pair draws on, most of which other records share. A card is a GPU.", "programs": ["dft", "dft", "PET-MAD-S 1.6.0", "dft-python", "simple-dftd3 1.7"], "r²SCAN+rVV10": {"core_hours": 2310.35}, "rev-vdW-DF2": {"core_hours": 258.85}, "optB88-vdW": {"core_hours": 257.0}, "HSE06-D3(BJ)": {"core_hours": 7.95, "card_hours": 0.11}, "ωB97M-V": {"core_hours": 13.86, "card_hours": 0.18}, "searches, and other runs": {"core_hours": 613.93, "card_hours": 0.24}}}